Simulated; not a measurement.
{"formula": "FrCoTaO2F4", "space_group": "C2", "property": "magnetic ordering temperature, exchange couplings and magnons", "method": {"name": "r²SCAN+U (U = 2.3 eV on Co) fit to collinear orders' energies, with a classical Monte Carlo", "program": "The DFT code and UppASD 6.0.2", "known_error": "On oxides and fluorides with a U it was mostly too low, and came within a quarter of the measured ordering temperature for 7 of 9 in our first test but only 1 of 11 in a second, where it gave 0.1 to 2 times the measured one, and it was far too high for a ferromagnetic iodide."}, "notes": ["The couplings are from the energies of collinear orders, with the relaxed crystal held. 21 runs were made, in cells of up to 36 atoms. The k-meshes have 18 to 27 points.", "The magnons are from linear spin-wave theory without anisotropy.", "The Curie–Weiss temperature is much rougher than an ordering temperature, and can have the wrong sign where couplings compete.", "A coupling's neighbours are the number of such pairs that an atom of its first site has, on average.", "With the same couplings, quantum spins S would have mean-field and Curie–Weiss temperatures (S + 1)/S times as large as these classical ones.", "With a U the couplings and magnons may still be too strong. Classical spins order too low, which can hide that in the temperature.", "The values leave out spin–orbit coupling.", "The remaining notes are on the crystal's structure and ground state.", "Nearly all the compounds of Fr from which the hull is built are copies of like elements' compounds, so a missing competing phase is likelier than usual.", "In our tests on five chlorides and bromides, the gap in r²SCAN with a U was up to 1.5 eV too narrow. We have tested no fluoride, whose gap may be several eV too narrow.", "r²SCAN+U can choose the wrong magnetic order, or give one to a crystal that really has none."], "structure": {"cell": {"a": 10.497, "b": 10.764, "c": 7.429, "beta": 134.69}, "sites": [["Fr", "2a", 0, 0, 0], ["Fr", "2b", 0, 0.247, 0.5], ["Co", "4c", 0.2486, 0.3831, 0.2509], ["Ta", "4c", 0.016, 0.6241, 0.2593], ["O", "2a", 0, 0.6913, 0], ["O", "2b", 0, 0.5943, 0.5], ["O", "4c", 0.1755, 0.5039, 0.3684], ["F", "2a", 0, 0.3083, 0], ["F", "2b", 0, 0.9501, 0.5], ["F", "4c", 0.1804, 0.7633, 0.8817], ["F", "4c", 0.1965, 0.7543, 0.4897], ["F", "4c", 0.1989, 0.5192, 0.9958]], "relaxed_in": "r²SCAN+U (U = 2.3 eV on Co)", "starting_structure": "a guess, made by putting other elements into another crystal's structure, with its cell estimated from like compounds, by learned potentials and a fit to DFT's volumes"}, "values": {"neel_temperature_K": 11, "mean_field_temperature_K": 29, "curie_weiss_temperature_K": -28, "model_keeps_the_order": true, "magnon_bandwidth_meV": 4.8, "fastest_magnon_speed_km_per_s": 2.7, "slowest_magnon_speed_km_per_s": 0.83, "mean_spins_with_what_they_induce_μB": {"Co": 3.0}, "chief_couplings": [{"pair": "Co–Co", "distance_Å": 3.71, "neighbours": 1, "spins": "opposed", "J_meV": -2.02}, {"pair": "Co–Co", "distance_Å": 3.75, "neighbours": 1, "spins": "opposed", "J_meV": -4.62}, {"pair": "Co–Co", "distance_Å": 6.52, "neighbours": 2, "spins": "parallel", "J_meV": 0.0}, {"pair": "Co–Co", "distance_Å": 6.56, "neighbours": 2, "spins": "parallel", "J_meV": 0.0}, {"pair": "Co–Co", "distance_Å": 7.43, "neighbours": 2, "spins": "parallel", "J_meV": -0.01}, {"pair": "Co–Co", "distance_Å": 7.46, "neighbours": 2, "spins": "parallel", "J_meV": 0.04}, {"pair": "Co–Co", "distance_Å": 7.52, "neighbours": 2, "spins": "opposed", "J_meV": -0.29}, {"pair": "Co–Co", "distance_Å": 7.54, "neighbours": 2, "spins": "opposed", "J_meV": -0.08}]}, "ground_state": {"method": "r²SCAN+U", "program": "dft", "energy_above_hull_meV_per_atom": 0, "magnetic_order": "antiferromagnetic"}, "notes_on_the_results": {"notes": ["They are fitted to E = −Σ J e·e over pairs of unit vectors, so a positive J favours parallel spins. There are 10 couplings, out to 7.5 Å, which take in those of longer bonds. Of the couplings, 2 are too small to tell from none, and taken as none. The fit misses the energies by 0.00 meV per spin, where those energies span 7.4 meV per spin.", "All of one atom's couplings add up to: Co +7.43 meV. In such a sum each counts as positive where it favours this order. In the model, parallel spins lie 7.4 meV per spin above this order, with the structure held.", "In the model this order is stable against every small turn, so no spiral, canting or other order lies lower."]}, "run_times": {"this_property": ["r²SCAN+U single point, 19 runs (36 atoms, spin-polarised): from 54 s to 3.8 min (both of those: 18 k-points) on 16 vCPUs, summing to 42 min.", "r²SCAN+U single point, 2 runs (18 atoms, 3×3×3 k-mesh, spin-polarised): 2.1 to 2.4 min each on 4 vCPUs (Intel Xeon).", "UppASD, classical Heisenberg Monte Carlo temperature scan with the model's ground state and spin waves (4 spins and 28 couplings per cell, supercells of some thousands of spins): 20 s on 16 vCPUs (AMD EPYC).", "Together these used 12 vCPU-hours."]}}